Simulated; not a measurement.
{"formula": "Fe2SiS4", "space_group": "Pnma", "property": "altermagnetism and spin splitting", "method": {"name": "r²SCAN", "program": "dft", "known_error": "Its classing of a given order agreed with a second analysis for all 137 antiferromagnets in our tests, and r²SCAN overstated the largest splitting by 40% in the one metal that we set against photoemission (Yang et al., arXiv:2405.12575)."}, "notes": ["A mean splitting is over a k-mesh with points where symmetry allows no splitting, which in our tests made it typically 5% too low, and can hide most of a small one.", "The remaining notes are on the crystal's structure and ground state.", "r²SCAN's large moments can open a gap in a chalcogenide or pnictide of Fe, Co or Ni that is really a metal, as FeSe is, though a real gap may also be over twice as wide.", "r²SCAN can choose the wrong magnetic order, or give one to a crystal that really has none."], "caution": "The crystal's structure or ground state is in some doubt; see the notes after the results.", "values": {"is_altermagnet": true, "largest_spin_moment_within_a_sphere_μB": 3.39, "wave_type": "d", "mean_splitting_in_the_top_1_eV_of_filled_states_eV": 0.015, "mean_splitting_in_the_bottom_1_eV_of_empty_states_eV": 0.009, "largest_splitting_in_those_filled_states_eV": 0.113, "is_clearly_below_other_sorts_of_order": true, "best_other_order_less_best_altermagnet_meV_per_magnetic_atom": 6.0}, "structure": {"cell": {"a": 12.31, "b": 7.134, "c": 5.802}, "sites": [["Fe", "4a", 0, 0, 0], ["Fe", "4c", 0.2283, 0.25, 0.4886], ["Si", "4c", 0.4122, 0.25, 0.9092], ["S", "4c", 0.0717, 0.25, 0.7396], ["S", "4c", 0.4083, 0.25, 0.2741], ["S", "8d", 0.1661, 0.5144, 0.2518]], "relaxed_in": "r²SCAN", "starting_structure": "a measured one from the Crystallography Open Database"}, "ground_state": {"method": "r²SCAN", "program": "dft", "energy_above_hull_meV_per_atom": 37, "magnetic_order": "antiferromagnetic"}, "notes_on_the_results": {"notes": ["In the calculated order, spins are parallel out to 3.79 Å, and opposed in all of the Fe1–Fe2 pairs at 4.37 Å and in all at 4.46 Å. An element's sites are numbered as they come in the structure. The real crystal's pattern can be another.", "It is an altermagnet, of d-wave type. No translation or inversion takes one spin's atoms to the other's, but a twofold screw rotation does. So the two spins' bands are split, with a sign that changes across two surfaces through Γ. Of the orders that were searched, the best that isn't an altermagnet lies 6 meV per Fe higher. An order that alternates from cell to cell is no altermagnet. For each of the 7 distinct ways to double the cell, the one that is most like this order was also run, with no atom moved from this order's own relaxed structure. The lowest of those, which alternates across the (100) planes, lies 10 meV per Fe higher. The energy that is given for the best other order counts the lowest of the doubled cells too.", "The splittings leave out spin–orbit coupling, and are between each band and the same band of the other spin at its k-point. The largest splitting found in the top 1 eV of the filled states is 0.11 eV, between −0.83 and −0.72 eV from the valence top, at a point near k = (0.17, 0.25, 0.07). Bands are paired in order of energy, which understates a splitting where they cross. Here k is in the reciprocal axes of the conventional cell.", "The remaining notes are on the crystal's structure and ground state.", "Learned potentials relaxed some other structures of this formula and put them higher, and DFT didn't calculate them, so one may still be lower."]}, "run_times": {"this_property": ["r²SCAN single point, 8 runs (spin-polarised): from 38 s (28 atoms, 48 k-points) to 96 s (56 atoms, 24 k-points) on 16 vCPUs (AMD EPYC), summing to 9.2 min."]}}